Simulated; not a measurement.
{"formula": "Pb0.933Cd0.067S", "space_group": "Fm-3m", "property": "random alloy", "of": {"alloy": "Pb1-xCdxS", "x": 0.067}, "method": {"name": "r²SCAN+rVV10 on a special quasirandom cell of 90 atoms, at 0 K and without the entropy of mixing; the gap is HSE06's without spin–orbit coupling, self-consistent on one k-point, plus what a dense mesh adds in the end members, and with degenerate band edges averaged", "program": "The DFT code, and icet 4.0 for the arrangement", "known_error": "In our tests on 56 compounds of Tl, Pb or Bi, HSE06 without spin–orbit coupling missed the measured gap by 0.5 eV on average, and was usually too wide."}, "notes": ["In our tests two codes' mixing energies differed by up to 1.3 meV per atom, which here would be 0.04 eV in the interaction parameter.", "The cell holds only 3 Cd atoms, so it is a rough stand-in for a random alloy, above all for the bowing.", "The distances are means over each shared site's 6 nearest atoms.", "The formation energy is relative to fcc Pb, hcp Cd and orthorhombic S₈.", "Our list of phases has no other structure of this formula, so none was compared."], "structure": {"cell": {"a": 5.911}, "sites": [[{"Pb": 0.933, "Cd": 0.067}, "4a", 0, 0, 0], ["S", "4b", 0.5, 0.5, 0.5]], "relaxed_in": "r²SCAN+rVV10", "starting_structure": "one between the relaxed PbS and CdS, both begun in the structure of PbS, which is a measured one from the Crystallography Open Database"}, "values": {"band_gap_eV": 1.02, "band_gap_with_spin_orbit_eV": null, "gap_type": "direct", "valence_top_at": "L", "conduction_bottom_at": "L", "bowing_at_this_x_eV": 0.44, "end_members_gaps_in_this_structure_eV": {"PbS": 0.8, "CdS": 1.24}, "mixing_energy_meV_per_atom": 6.8, "interaction_parameter_eV_per_shared_site": 0.218, "formation_energy_eV_per_atom": -0.669, "density_g_per_cm3": 7.49, "volume_Å3_per_atom": 25.82, "volume_above_vegards_law_percent": 0.2, "mean_nearest_neighbour_distances_Å": {"Pb–S": 2.97, "Cd–S": 2.8}}, "ground_state": {"method": "r²SCAN+rVV10", "program": "dft", "energy_above_hull_meV_per_atom": 9}, "notes_on_the_results": {"notes": ["The gap with spin–orbit coupling has no value, since the coupling may have inverted r²SCAN+rVV10's bands, whose gap is 0.80 eV without it. Taken as it stands, the coupling's change of −0.45 eV would give 0.57 eV.", "The bowing is of the gap at L, which is 0.80 eV in PbS and 4.41 in CdS.", "The structure is the supercell's average, in PbS's symmetry, and the atoms lie up to 0.25 Å from its sites. A learned potential took the relaxation's first steps, and DFT finished it."]}, "run_times": {"this_property": ["r²SCAN+rVV10 single point, 9 runs (2 atoms): from 1 s (1,024 k-points) to 12 s (6×6×6 k-mesh, spin-polarised) on 4 vCPUs, summing to 43 s.", "r²SCAN+rVV10 relaxation, 5 runs (2 atoms): from 3 s (6×6×6 k-mesh, 2 steps) to 15 s (9×9×9 k-mesh, 4 steps) on 4 vCPUs (Intel Xeon), summing to 40 s.", "r²SCAN+rVV10 relaxation (90 atoms, 2×2×2 k-mesh, 5 steps): 29 min on 16 vCPUs (Intel Xeon).", "r²SCAN+rVV10 single point with band energies, 8 runs (2 atoms): from 1 s (8×8×8 k-mesh, bands at 7 k-points) to 4 s (45 k-points, bands at 4 k-points) on 4 vCPUs, summing to 19 s.", "r²SCAN+rVV10 single point with band energies (90 atoms, 1 k-point, bands at 4 k-points): 3.3 min on 16 vCPUs (AMD EPYC).", "r²SCAN+rVV10+SOC single point with band energies, 4 runs (2 atoms): from 8 s (6×6×6 k-mesh, bands at 7 k-points) to 18 s (6×6×6 k-mesh, with a search for the band edges over many further k-points) on 4 vCPUs, summing to 50 s.", "r²SCAN+rVV10+SOC single point with band energies (90 atoms, 1 k-point, bands at 1 k-point): 42 min on 16 vCPUs (AMD EPYC).", "The learned potential PET-MAD, first guess at the structure, which DFT may not use (2 atoms): 7 s on 4 vCPUs (AMD EPYC).", "The learned potential PET-MAD, relaxations of the shaken end members, with the choice of their supercell (90 atoms): 30 s on 4 vCPUs (Intel Xeon).", "HSE06 single point with band energies, 4 runs (2 atoms, bands at 4 k-points): from 8 s (45 k-points) to 46 s (7×7×7 k-mesh) on 16 vCPUs, summing to 74 s.", "icet and the learned potential PET-MAD, search for a special quasirandom structure, and its relaxation to start DFT from (90 atoms): 24 s on 4 vCPUs (Intel Xeon).", "HSE06 single point with unfolded bands (90 atoms, 1 k-point, bands at 1 k-point): 9.7 min on 32 vCPUs (AMD EPYC).", "Together these used 25 vCPU-hours.", "Of these, the runs added for a random alloy's supercell (methods run: r²SCAN+rVV10, a learned potential, HSE06, r²SCAN+rVV10+SOC) used 25 vCPU-hours.", "A calculation may also rest on runs that weren't added for it.", "Its runs, timed or not, include those on its pure end members."]}}